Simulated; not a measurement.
{"formula": "HfIrPtZn", "space_group": "F-43m", "property": "optical response and colour of a metal", "method": {"name": "r²SCAN", "program": "dft", "known_error": "In our tests on 21 metals, its reflectance near 633 nm missed the measured one by 4 percentage points in the median, but by 19 to 28 in copper, TiN and AuAl₂, and in an earlier test by 38 in VN."}, "notes": ["The spectrum is that of independent particles, without local fields or spin–orbit coupling. The free electrons' damping isn't calculated, but taken as 0.1 eV. The transitions between bands are smeared by 0.1 eV, and their lifetimes, which would smooth peaks and dips, are left out.", "A reflectance is a flat surface's at normal incidence, and the colour is that of its mirror reflection in daylight. They and ε are means over polarisations. The film is free-standing and has that mean ε, and the sunlight is AM1.5G. The sphere is far smaller than the wavelength, and a value for a range is a mean over photon energy. The dip is the lowest clear local minimum from 390 to 750 nm, and its place is only rough.", "The lowest plasmon is taken as the first energy at which ε₁ rises through zero with an ε₂ under 2, or under 5 if that zero is sharp. The strongest peak of energy loss can lie far higher. Over 8 eV ε₁ often grazes zero, so the plasmon can be many eV wide, and another zero could have counted. Its energy hasn't been tested against measurement."], "structure": {"cell": {"a": 6.334}, "sites": [["Hf", "4a", 0, 0, 0], ["Ir", "4c", 0.25, 0.25, 0.25], ["Pt", "4d", 0.75, 0.75, 0.75], ["Zn", "4b", 0.5, 0.5, 0.5]], "relaxed_in": "r²SCAN", "starting_structure": "a calculated one from the Alexandria database"}, "values": {"unscreened_plasma_energy_of_free_electrons_eV": 5.78, "lowest_plasmon_eV": 15.15, "interband_onset_eV": null, "reflectance_percent": {"450 nm": 36, "550 nm": 39, "633 nm": 54, "650 nm": 55}, "permittivity_at_633_nm": {"ε1": -4.2, "ε2": 12}, "dip_in_reflectance": {"wavelength_nm": 480, "reflectance_percent": 33}, "interband_ε2": {"0.5 eV": 88, "0.75 eV": 35, "1 eV": 35, "1.25 eV": 19, "1.5 eV": 15, "2 eV": 11, "3 eV": 12, "5 eV": 12}, "plasmonic_quality_−ε1/ε2_at_633_nm": 0.36, "colour_CIELAB": {"L*": 71, "a*": 11, "b*": 7, "C*": 13}, "sunlight_absorbed_by_an_opaque_piece_percent": 41, "daylight_through_a_10_nm_film_percent": 43, "absorption_of_a_small_sphere_in_water_um2_per_um3": {"400 to 700 nm": 18, "700 to 1350 nm": 6.1}, "mean_interband_ε2_from_800_to_2500_nm": 33}, "ground_state": {"method": "r²SCAN", "program": "dft", "energy_above_hull_meV_per_atom": 87, "magnetic_order": "none"}, "notes_on_the_results": {"notes": ["The mean ε₁ first rises through zero at 2.24 eV, but with an ε₂ of 8.5 that is too damped to count as a plasmon. The lowest zero that is sharp, or has little loss, is the plasmon at 15.15 eV.", "Up to 8 eV, the mean ε₂ of the transitions between bands has local peaks of 89 at 0.5 eV, 14 at 3.8 eV and 14 at 5.5 eV. It is already over 1 at 0.3 eV, the lowest energy that is looked at, so no onset is given. A clear window, in which it stays under 1 just above the plasmon, is looked for only where the plasmon lies under 5 eV.", "Between 0.5 and 5 eV, a small sphere of it in water absorbs with its most prominent peak at 2.20 eV, where its cross-section for each volume is 25 μm² per μm³ and ε is −0.87 + 8.7i. By 5 eV that cross-section has risen further, to 38. The sphere's plasmon needs ε₁ near −3.5 and a small ε₂."]}, "run_times": {"this_property": ["r²SCAN single point with independent-particle optics (4 atoms, 1,024 k-points, 73 bands, k·p interpolation between the k-points): 22 s on 4 vCPUs (Intel Xeon)."]}}